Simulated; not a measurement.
{"formula": "Yb2GeS4", "space_group": "P2_1/m", "property": "band gap", "method": {"name": "HSE06, without phonons or spin–orbit coupling, but for the values that name the coupling", "program": "dft", "known_error": "In our tests on two compounds of divalent ytterbium, HSE06's gap without spin–orbit coupling was 0.3 and 0.85 eV narrower than the measured one."}, "notes": ["The change that spin–orbit coupling makes to the gap is from HSE06 made self-consistent with it.", "HSE06 puts ytterbium's filled 4f levels too high, so a gap that starts from them is too narrow, and far too narrow with the coupling.", "Coordinates of k are in the reciprocal axes of the conventional cell.", "The remaining notes are on the crystal's structure and ground state.", "A real form can lie above another if it is made at high pressure or temperature. DFT can also misrank two forms, as r²SCAN puts rutile above anatase, and hcp Co above bcc.", "r²SCAN binds trivalent Yb too weakly, by about 0.6 eV for each Yb atom beyond its usual error, and divalent YbCl₂ by 0.4, in our tests against measurement.", "r²SCAN puts ytterbium's filled 4f states too high, so the real gap may be much wider than r²SCAN's."], "caution": "The crystal's structure or ground state is in some doubt; see the notes after the results.", "values": {"band_gap_eV": 1.82, "gap_type": "indirect, but nearly direct", "valence_top_at": "Γ", "conduction_bottom_at": "zone-boundary point k = (0.5, 0, 0)", "least_direct_gap_eV": 1.84, "least_direct_gap_at": "zone-boundary point k = (0.5, 0, 0)", "band_gap_with_spin_orbit_eV": 1.24, "least_direct_gap_with_spin_orbit_eV": 1.26}, "structure": {"cell": {"a": 6.497, "b": 6.621, "c": 7.613, "beta": 107.28}, "sites": [["Yb", "2e", 0.2215, 0.25, 0.0563], ["Yb", "2e", 0.2389, 0.25, 0.5584], ["Ge", "2e", 0.7528, 0.25, 0.1905], ["S", "2e", 0.5626, 0.25, 0.3871], ["S", "2e", 0.5646, 0.25, 0.897], ["S", "4f", 0.0088, 0.0023, 0.7487]], "relaxed_in": "r²SCAN", "starting_structure": "a calculated one from the Materials Project"}, "ground_state": {"method": "r²SCAN", "program": "dft", "energy_above_hull_meV_per_atom": 112, "band_gap_eV": 0.1, "band_gap_with_spin_orbit_eV": 0.0, "magnetic_order": "none"}, "notes_on_the_results": {"notes": ["The remaining notes are on the crystal's structure and ground state.", "Another structure of this formula, one built by analogy with a form of Ca₂GeS₄, in space group Pnma, lies 103 meV per atom below the crystal."]}, "run_times": {"this_property": ["HSE06 single point with band energies, 3 runs (14 atoms): from 2.5 min (18 k-points, bands at 7 k-points) to 6.1 min (48 k-points, bands at 5 k-points) on 16 vCPUs (AMD EPYC), summing to 12 min.", "HSE06+SOC single point with band energies (14 atoms, 30 k-points, bands at 1 k-point): 15 min on 16 vCPUs (AMD EPYC).", "Together these used 7.2 vCPU-hours."]}}